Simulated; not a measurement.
{"formula": "Tl2AuBr4", "space_group": "P4/mmm", "property": "magnetic ground state among collinear orders", "method": {"name": "r²SCAN+rVV10", "program": "dft", "known_error": "On insulators without a U in our tests, it told rightly whether a magnet has a net moment or is an antiferromagnet in 124 of 135, missed measured ordered moments by 0.4 μB on average, and gave an order to 9 of 22 that really have none. Its competing phases and elements may have used any of our builds. Put on one zero, their energies agreed within 0.13 meV per atom in nine of ten, but about one magnetic run in fifty ended in another state."}, "notes": ["The moments are spins alone, and a site's is that within a sphere whose radius is about 0.4 of its atom's shortest bond.", "The values with spin–orbit coupling rest on a further run, with no atom moved and the spins started along c. All the others leave it out.", "Without a U, the gap in r²SCAN+rVV10 of a compound with moments on an open d shell can be several times too narrow."], "caution": "Some of these results are doubtful; see the notes after them.", "structure": {"cell": {"a": 7.497, "c": 4.186}, "sites": [["Tl", "2e", 0, 0.5, 0.5], ["Au", "1a", 0, 0, 0], ["Br", "4j", 0.2424, 0.2424, 0]], "relaxed_in": "r²SCAN+rVV10", "starting_structure": "a calculated one from the Alexandria database"}, "values": {"magnetic_order": "antiferromagnetic", "kind_of_order_is_decided_in_this_method": true, "net_moment_μB_per_formula_unit": 0.0, "site_moments_μB": {"Au": [0.32, -0.32], "Br": [0.09, -0.09]}, "with_spin_orbit": {"sizes_of_spin_moments_μB": {"Au": 0.32}}, "without_it_on_the_same_k_points": {"sizes_of_spin_moments_μB": {"Au": 0.32}}, "list_of_orders": [{"order": "the ground state's order (spins opposed in all of the Au–Au pairs at 4.20 Å and all at 7.46 Å)", "energy_meV_per_magnetic_atom": -58}, {"order": "spins opposed in none of the Au–Au pairs at 4.20 Å and all at 7.46 Å", "energy_meV_per_magnetic_atom": -54}, {"order": "spins opposed in all of the Au–Au pairs at 4.20 Å and half at 7.46 Å", "energy_meV_per_magnetic_atom": -24}, {"order": "spins opposed in none of the Au–Au pairs at 4.20 Å and half at 7.46 Å", "energy_meV_per_magnetic_atom": -21}, {"order": "no moments", "energy_meV_per_magnetic_atom": 0}]}, "ground_state": {"method": "r²SCAN+rVV10", "program": "dft", "energy_above_hull_meV_per_atom": 45}, "notes_on_the_results": {"notes": ["By their coarse meshes of k-points, the list's energies can be several meV off.", "Spins are opposed in all of the Au–Au pairs at 4.19 Å. The spins form alternating (111) layers, 3.3 Å apart.", "This is the lowest state found from seven collinear starts. The list's distances and energies, per Au, are from rougher runs with fewer k-points, on the structure relaxed from parallel spins. With the two compared states relaxed and with the full k-points, this state lies 50 meV per Au below parallel spins. The list leaves out further states, from −7.0 up. In the list, the states at −21 and 0 are metals."]}}